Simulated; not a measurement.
{"formula": "Ba2Ir2SnSi", "space_group": "P4mm", "property": "magnetic moments under pressure", "method": {"name": "r²SCAN+rVV10, from cells of slightly less and more volume with the shape and atoms relaxed, at 0 K", "program": "dft", "known_error": "In our tests of r²SCAN on three strongly magnetic metals, the net moment's fall with pressure was within 12% of the measured one in two of them, but three times too small in YFe₂, and in 29 crystals whose d ln m/d ln V was 1 or more, another meta-GGA found no magnetic order in half, and typically differed by a factor of two in the rest."}, "notes": ["Its molecules, chains or layers are only weakly bound to one another, so the modulus, and any slope per GPa, is rough.", "The values leave out spin–orbit coupling.", "The remaining notes are on the crystal's structure and ground state.", "r²SCAN+rVV10 can give a metal moments that are too large, or that the real one lacks, and can choose the wrong order."], "caution": "Some of these results are doubtful; see the notes after them.", "values": {"log_moment_slope_with_log_volume": null, "hydrostatic_bulk_modulus_GPa": 22.3}, "structure": {"cell": {"a": 4.249, "c": 9.734}, "sites": [["Ba", "1a", 0, 0, 0], ["Ba", "1b", 0.5, 0.5, 0.4019], ["Ir", "2c", 0.5, 0, 0.7232], ["Sn", "1a", 0, 0, 0.5623], ["Si", "1b", 0.5, 0.5, 0.8321]], "relaxed_in": "r²SCAN+rVV10", "starting_structure": "a calculated one from the Open Quantum Materials Database"}, "ground_state": {"method": "r²SCAN+rVV10", "program": "dft", "energy_above_hull_meV_per_atom": 115, "magnetic_order": "ferromagnetic", "kind_of_order_is_decided_in_this_method": false}, "notes_on_the_results": {"notes": ["With 2% less and more volume (steps of 0.02 in ln V), and the shape and atoms relaxed, in the same magnetic order, the pressure changes by +0.46 and −0.43 GPa, which is a bulk modulus of 22.3 GPa. Each 1% of volume changes a by 0.06% and c by 0.87%.", "The integral of the spin density's size, which is 0.13 μB per atom, changes by +2.19% when squeezed and by −3.77% when stretched. Those make no single slope, as where the spin state changes. The squeezed side alone gives a d ln m/d ln V of −1.09 and the stretched side −1.89, and neither counts as a result.", "The remaining notes are on the crystal's structure and ground state.", "The magnetic order is undecided, since a rougher run with opposed spins, which are slight within the atomic spheres, ended near or below parallel spins and wasn't followed up."]}, "run_times": {"this_property": ["r²SCAN+rVV10 relaxation in a fixed cell, 5 runs (6 atoms, 486 k-points, spin-polarised): from 18 s (1 step) to 53 s (5 steps) on 16 vCPUs (Intel Xeon), summing to 3.1 min."]}}